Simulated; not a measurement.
{"formula": "AlAs", "space_group": "F-43m", "property": "a dopant's or impurity's charge states, levels and formation energy", "of": {"defect": "Sr on Al's site"}, "series": ["Guests on Al's site in AlAs (F-43m)", "Sr on Al's site in different crystals"], "results": {"r²SCAN": {"method": {"name": "r²SCAN supercell at one k-point, searched from several starting structures in PBEsol, corrected for its size, and set against HSE06's band edges, with the energies of the states that are stable or nearly so from a larger supercell of 128 atoms", "program": "VASP 6.6.1 for the supercells and the alignment of the band edges, and our DFT code for the host's permittivities, gap in HSE06 and competing phases, with our own scripts for the search, the relaxations and the size correction", "known_error": "As it's run here, 23 levels of single acceptors were 0.20 eV from measured ones on average, or 48% of their mean depth, and mostly too deep. It gave no value for 1 more, which may be the harder ones. The tests of the method as it's run here weren't blind: the calculation, and our rules for which values count, were refined after results on those cases had been seen, though nothing was fitted to them. With earlier builds and no larger supercell, a blind test missed our pass mark on 15 acceptors, whose depths were 0.20 eV from measured ones on average (75% of the mean depth), and mostly too large. Localised holes have come out as much as 0.8 eV too deep, which for Zn in Ga₂O₃ was 108% of the measured depth. Formation energies were checked only for 8 interstitial 3d metals in Si, and were 0.43 eV (16%) from measured ones on average, and mostly too low.", "formation_energies": "They are VASP's, all raised by 0.01 eV, which is our DFT code's difference from it on single points at a charge of −1, each with its own elements. That is because VASP's PAW files here are lighter."}, "values": {"host_band_gap_in_HSE06_eV": 2.09, "stable_charges": [1, 0, -1], "transition_levels": [{"charges": "+1/0", "above_valence_band_eV": null, "below_conduction_band_eV": null}, {"charges": "0/-1", "rests_on": "the carrier's orbital in the distorted cell without it, which avoids self-interaction", "above_valence_band_eV": 0.89, "below_conduction_band_eV": 1.2, "kind": "hole localised at the defect"}], "formation_energy_with_fermi_level_at_valence_band_top_eV": {"+1": 2.49, "0": 2.89, "-1": 3.78}, "formation_energy_with_fermi_level_in_mid_gap_eV": 2.73, "growth_for_these_energies": {"favours_the_defect": "most", "chemical_potentials_from_elements_at_0_K_eV": {"Sr": -2.57, "Al": -1.15}, "in_equilibrium_with": ["solid SrAs₃ from the Materials Project", "solid Sr₃Al₂As₄ from the Materials Project"]}, "unpaired_electrons": {"+1": 0, "0": 1, "-1": 0}}, "bader_charges": {"method": "Bader's partition of r²SCAN's density in our DFT code, on VASP's structures and spins, in units of e. They are usually much smaller than formal charges.", "by_the_cell's_charge": {"+1": {"guest": 1.4, "atom_that_it_replaces": 2.11, "nearest_neighbours": [{"element": "Al", "count": 4, "mean_charge": 2.08, "in_the_perfect_crystal": 2.11}, {"element": "As", "count": 6, "mean_charge": -1.94, "in_the_perfect_crystal": -2.11}]}, "−1": {"guest": 1.37, "atom_that_it_replaces": 2.11, "nearest_neighbours": [{"element": "As", "count": 4, "mean_charge": -2.11, "in_the_perfect_crystal": -2.11}]}}}, "second_code": {"method": "Our DFT code repeated the stable states in r²SCAN as single points on VASP's structures and spins, with its own PAW files and its own energies of the elements. It then searched each for a lower electronic state, with the spin free and the atoms held. The structures, the band edges, any change in a larger supercell and any hydrogen-like estimate are taken from the first calculation, so those aren't checked. For a localised carrier only the closed shell at its structure was repeated, since its energy is taken from that.", "levels_above_valence_band": {"(0/−1)": {"VASP_eV": 0.89, "dft_eV": 0.89, "difference_as_percent_of_the_gap": -0.3}}, "formation_energy_from_the_elements_in_mid_gap": {"VASP_eV": 1.3, "dft_eV": 1.31, "difference_as_percent": 0.5}, "search_by_charge": {"+1": "It found no state more than 0.05 eV lower.", "−1": "It found no state more than 0.05 eV lower."}}}, "HSE06": {"method": {"name": "HSE06 supercell at one k-point, with the atoms relaxed from where r²SCAN left them after a search in PBEsol, and corrected for its size, with r²SCAN's changes of energy in a larger supercell of 128 atoms", "program": "Our DFT code, after the semilocal runs in VASP 6.6.1, with our own scripts for the search, the relaxations and the size correction", "known_error": "As it's run here, 22 levels of single acceptors were 0.12 eV from measured ones on average, or 29% of their mean depth. It gave no value for 2 more, which may be the harder ones. The tests of the method as it's run here weren't blind: the calculation, and our rules for which values count, were refined after results on those cases had been seen, though nothing was fitted to them. It usually binds a localised hole less deeply than the study in r²SCAN does."}, "values": {"host_band_gap_eV": 2.09, "stable_charges": [1, 0, -1], "transition_levels": [{"charges": "+1/0", "above_valence_band_eV": 0.42, "below_conduction_band_eV": 1.67}, {"charges": "0/-1", "above_valence_band_eV": 0.8, "below_conduction_band_eV": 1.29}], "capture_of_a_carrier": {"charge_before": 0, "captures": "electron", "zero_phonon_line_eV": 1.29, "relaxation_energy_eV": 0.36, "mean_phonon_energy_meV": 28, "huang_rhys_factor": null, "classical_barrier_to_nonradiative_capture_eV": 0.59, "emission_peak_if_radiative_eV": 0.93, "emission_width_at_300_K_eV": 0.34}}}, "DD-RSH-CAM": {"method": {"name": "DD-RSH-CAM supercell at one k-point, with the atoms relaxed from where r²SCAN left them after a search in PBEsol, and corrected for its size, with r²SCAN's changes of energy in a larger supercell of 128 atoms", "program": "Our DFT code, after the semilocal runs in VASP 6.6.1, with our own scripts for the search, the relaxations and the size correction", "known_error": "As it's run here, 20 levels of single acceptors were 0.53 eV from measured ones on average, or 122% of their mean depth, and mostly too deep. We count that as a miss. It gave no value for 4 more, which may be the harder ones. The tests of the method as it's run here weren't blind: the calculation, and our rules for which values count, were refined after results on those cases had been seen, though nothing was fitted to them. Localised holes have come out over 1 eV too deep, which for Li in MgO is over 150% of the measured depth."}, "values": {"host_band_gap_eV": 2.23, "stable_charges": [1, 0, -1], "transition_levels": [{"charges": "+1/0", "above_valence_band_eV": 0.54, "below_conduction_band_eV": 1.7}, {"charges": "0/-1", "above_valence_band_eV": 0.94, "below_conduction_band_eV": 1.29}], "capture_of_a_carrier": {"charge_before": 0, "captures": "electron", "zero_phonon_line_eV": 1.29, "relaxation_energy_eV": 0.34, "mean_phonon_energy_meV": 28, "huang_rhys_factor": null, "classical_barrier_to_nonradiative_capture_eV": 0.66, "emission_peak_if_radiative_eV": 0.95, "emission_width_at_300_K_eV": 0.33}}}}, "formation_energy_from_the_elements_in_mid_gap": {"about": "The guest comes from its element at 0 K, and any atom that it replaces returns to its own, so no compound limits their chemical potentials. The Fermi level is in the middle of HSE06's gap, and each method has its own lowest charge there. The elements have r²SCAN's structures and magnetic orders in each method, but for weak moments and moves worth under 0.05 eV, and any change that r²SCAN found in a larger supercell is added in each. Unless it's noted otherwise, the r²SCAN and rev-vdW-DF2 values are VASP's, shifted by our DFT code's difference from it on single points in r²SCAN. The HSE06 value comes from the same code and supercells as its levels, with no dispersion forces. The rev-vdW-DF2 value comes from single points in VASP on r²SCAN's structures and spins, at each charge within 0.5 eV of the lowest in r²SCAN. HSE06's and rev-vdW-DF2's formation energies haven't been checked against measurements. The charge in mid-gap is −1 in r²SCAN, −1 in HSE06, 0 in rev-vdW-DF2.", "r²SCAN": {"program": "VASP, shifted towards our DFT code", "charge": -1, "energy_eV": 1.31}, "HSE06": {"program": "our DFT code", "charge": -1, "energy_eV": 1.47, "by_charge_with_fermi_level_at_valence_band_top_eV": {"+1": 1.3, "0": 1.72, "−1": 2.51}}, "rev-vdW-DF2": {"program": "VASP, shifted towards our DFT code", "charge": 0, "energy_eV": 1.39}, "agreement": {"on_the_sign": "they agree", "spread_eV": 0.16, "spread_as_percent_of_the_mean_size": 12}}, "explaining_quantities": {"about": "These are for the first supercell, and the charges that came out stable, except those whose energy is only an estimate. Each functional relaxes from the last one's structure, and stops once it's predicted to gain under 8 meV more (16 in r²SCAN, after its first step), so distances may be a few hundredths of an Å off its own minimum, or still the last one's. One k-point can split bonds that should be equal, by as much as 6% for a soft centre in a narrow gap, and so a splitting of that size doesn't show a real distortion. A guest's move off its site may be false too. Orbitals are Kohn–Sham ones at the supercell's one k-point, which misses the band edges, and count from that functional's own valence-band top with no correction for the cell's charge, so they aren't transition levels. The nearest atoms needn't all be bonded.", "host_band_edges_on_r²SCAN's_structure_with_the_mean_potentials_aligned": {"r²SCAN": {"valence_band_top_eV": 0.0, "conduction_band_bottom_eV": 1.81}, "HSE06": {"valence_band_top_eV": -0.24, "conduction_band_bottom_eV": 1.85}}, "host_static_permittivity_in_r²SCAN_principal_values": [10.2, 10.2, 10.2], "r²SCAN": {"moments_and_shares": "within VASP's atomic spheres", "nearest_atoms_of_the_replaced_atom_Å": {"As": [2.46, 2.46, 2.46, 2.46]}, "by_charge": {"+1": {"nearest_atoms_Å": {"As": [2.89, 2.9, 3.03, 3.04, 3.45, 3.46], "Al": [3.5, 3.51, 3.52, 3.52]}, "guest_off_its_site_Å": 1.13, "largest_move_of_a_host_atom_Å": 0.89, "the_cell's_moment_μB": 0, "highest_filled_orbital": {"eV": -0.06, "percent_on_the_guest": 9}, "lowest_empty_orbital": {"eV": 1.15, "percent_on_the_guest": 7}}, "0": {"nearest_atoms_Å": {"As": [2.81, 2.81, 2.91, 2.93]}, "guest_off_its_site_Å": 0.79, "largest_move_of_a_host_atom_Å": 0.74, "percent_of_the_trapped_carrier_on_the_guest": 10}, "-1": {"nearest_atoms_Å": {"As": [2.79, 2.79, 2.83, 2.85]}, "guest_off_its_site_Å": 0.41, "largest_move_of_a_host_atom_Å": 0.58, "the_cell's_moment_μB": 0, "highest_filled_orbital": {"eV": 0.67, "percent_on_the_guest": 13}, "lowest_empty_orbital": {"eV": 2.37, "percent_on_the_guest": 3}}}}, "HSE06": {"moments_and_shares": "Hirshfeld's and Voronoi's, in our DFT code", "nearest_atoms_of_the_replaced_atom_Å": {"As": [2.46, 2.46, 2.46, 2.46]}, "by_charge": {"+1": {"nearest_atoms_Å": {"As": [2.92, 2.93, 3.01, 3.01, 3.44, 3.45], "Al": [3.51, 3.51, 3.51, 3.51]}, "guest_off_its_site_Å": 1.13, "largest_move_of_a_host_atom_Å": 0.92, "the_cell's_moment_μB": 0, "highest_filled_orbital": {"eV": -0.12, "percent_on_the_guest": 6}, "lowest_empty_orbital": {"eV": 1.6, "percent_on_the_guest": 6}}, "0": {"nearest_atoms_Å": {"As": [2.82, 2.82, 2.94, 2.95]}, "guest_off_its_site_Å": 0.89, "the_cell's_moment_μB": 1, "moment_on_the_guest_μB": 0.08, "highest_filled_orbital": {"eV": 0.52, "percent_on_the_guest": 6}, "lowest_empty_orbital": {"eV": 1.44, "percent_on_the_guest": 7}}, "-1": {"nearest_atoms_Å": {"As": [2.78, 2.79, 2.83, 2.88]}, "guest_off_its_site_Å": 0.42, "largest_move_of_a_host_atom_Å": 0.57, "the_cell's_moment_μB": 0, "highest_filled_orbital": {"eV": 0.61, "percent_on_the_guest": 8}, "lowest_empty_orbital": {"eV": 2.67, "percent_on_the_guest": 2}}}}, "DD-RSH-CAM": {"moments_and_shares": "Hirshfeld's and Voronoi's, in our DFT code", "nearest_atoms_of_the_replaced_atom_Å": {"As": [2.46, 2.46, 2.46, 2.46]}, "by_charge": {"+1": {"nearest_atoms_Å": {"As": [2.92, 2.93, 3.01, 3.01, 3.43, 3.44], "Al": [3.5, 3.5, 3.5, 3.51]}, "guest_off_its_site_Å": 1.14, "largest_move_of_a_host_atom_Å": 0.92, "the_cell's_moment_μB": 0, "highest_filled_orbital": {"eV": -0.12, "percent_on_the_guest": 6}, "lowest_empty_orbital": {"eV": 1.8, "percent_on_the_guest": 6}}, "0": {"nearest_atoms_Å": {"As": [2.82, 2.82, 2.94, 2.95]}, "guest_off_its_site_Å": 0.9, "largest_move_of_a_host_atom_Å": 0.77, "the_cell's_moment_μB": 1, "moment_on_the_guest_μB": 0.08, "highest_filled_orbital": {"eV": 0.54, "percent_on_the_guest": 6}, "lowest_empty_orbital": {"eV": 1.65, "percent_on_the_guest": 7}}, "-1": {"nearest_atoms_Å": {"As": [2.78, 2.78, 2.83, 2.88]}, "guest_off_its_site_Å": 0.43, "largest_move_of_a_host_atom_Å": 0.58, "the_cell's_moment_μB": 0, "highest_filled_orbital": {"eV": 0.63, "percent_on_the_guest": 8}, "lowest_empty_orbital": {"eV": 2.81, "percent_on_the_guest": 2}}}}}, "structure": {"host": {"relaxed_in": "r²SCAN", "relaxed_by": "our DFT code", "cell": {"a": 5.679}, "sites": [["Al", "4a", 0, 0, 0], ["As", "4c", 0.25, 0.25, 0.25]], "starting_structure": "a measured one from the Crystallography Open Database"}, "defect_in_r²SCAN": {"supercell_vectors_Å": [[-8.518, 0.0, 8.518], [0.0, 8.518, 8.518], [-8.518, 8.518, 0.0]], "the_16_nearest_atoms_from_the_guest_by_charge_Å": {"+1": [["As", 2.02, -0.5, -2.01], ["As", -2.01, -0.51, 2.03], ["As", -1.3, 2.4, -1.32], ["As", 1.34, 2.38, 1.32], ["As", -1.33, -2.87, -1.35], ["As", 1.37, -2.87, 1.36], ["Al", -3.05, -1.72, 0.09], ["Al", 0.11, -1.72, -3.06], ["Al", -0.07, -1.72, 3.07], ["Al", 3.08, -1.71, -0.09], ["Al", -2.78, 1.18, -2.8], ["Al", 2.83, 1.17, 2.81], ["Al", -2.96, 1.46, 2.97], ["Al", 0.02, -4.44, 0.0], ["Al", 3.01, 1.43, -2.99], ["As", -4.27, -0.23, -1.39]], "0": [["As", -1.9, -0.95, 1.84], ["As", 1.85, -0.91, -1.91], ["As", 1.4, 2.17, 1.35], ["As", -1.39, 2.15, -1.43], ["Al", -0.05, -2.12, 2.93], ["Al", 2.97, -2.1, -0.1], ["Al", -2.99, -2.11, -0.02], ["Al", 0.04, -2.09, -3.03], ["As", 1.38, -3.35, 1.33], ["As", -1.39, -3.35, -1.44], ["Al", 2.82, 0.84, 2.77], ["Al", -2.82, 0.84, -2.87], ["Al", -2.93, 0.94, 2.87], ["Al", 2.92, 0.93, -2.98], ["As", 1.41, -0.61, 4.21], ["Al", 0.02, 3.58, 2.72]], "-1": [["As", -1.81, -1.35, 1.64], ["As", 1.66, -1.3, -1.83], ["As", 1.49, 1.94, 1.42], ["As", -1.51, 1.84, -1.57], ["Al", -0.09, -2.52, 2.81], ["Al", 2.87, -2.51, -0.17], ["Al", -2.96, -2.51, -0.09], ["Al", -0.01, -2.49, -3.02], ["Al", 2.81, 0.43, 2.74], ["Al", -2.93, 0.4, 2.77], ["Al", -2.87, 0.41, -2.94], ["Al", 2.83, 0.4, -2.99], ["Al", -0.02, 3.23, 2.72], ["Al", 2.78, 3.22, -0.1], ["As", 1.37, -3.83, 1.29], ["Al", -2.84, 3.19, -0.14]]}}}, "notes": {"on all the methods": ["Charges from +1 to −1 were calculated, in a supercell of 54 atoms whose images lie 12.0 Å apart. There, at one mean-value k-point, away from Γ, VASP relaxed 48 defect structures with PBEsol, and then, with r²SCAN, the best at each charge that the defect held. A relaxation stops, often at its first step in the second functional, once it is predicted to gain under 4 meV more in the first or 8 meV in the second (16 after its first step), and that gain is counted. One that runs out of steps may have up to 50 meV left. The size correction (after Kumagai and Oba) uses a static permittivity of 10.3. Of the structures in PBEsol, 36 began from random distortions, at charges of +1, 0 and −1. Where PBEsol left other forms near the best there, the lowest few were relaxed in r²SCAN too. Last, three in PBEsol began from the best structure of a nearby charge. That stage found no clearly lower state that is counted.", "This Sr has no valence electron left to give once the defect's charge is −1, so at +1 the further holes are on the host's atoms.", "At a charge of +1 the larger supercell changed the energy by far more than is usual, so the two cells may have relaxed to different structures, and the energies and levels there are less sure.", "Only the nearest neighbours are listed, so longer bonds may be left out.", "Every value leaves out spin–orbit coupling, which in r²SCAN narrows the host's gap by 0.09 eV (5%).", "The host was relaxed with its symmetry kept. On a coarser k-mesh that both codes took, VASP's gap with the supercell's PAW files differs from our DFT code's in HSE06 by +0.011 eV (+0.5%), and in DD-RSH-CAM by +0.055 eV (+2.5%). The conduction-band bottom is set by our DFT code's gap, so depths below it from VASP's cells would change by as much against VASP's own.", "DD-RSH-CAM's share of exact exchange comes from the electronic permittivity in r²SCAN, and wasn't made self-consistent. Fitted to the screening in the random-phase approximation on r²SCAN's bands, its inverse range is 1.19 Å⁻¹.", "The search can still miss a lower structure. In 91 settled defects of a random sample, twelve further random starting structures at each charge that they held lowered the least energy at some Fermi level by over 0.1 eV in 11, in r²SCAN's first supercell. The median of those falls was 0.4 eV (17% of the gap), and the largest 1.9 eV. Counting unstable charges too, 27 of 424 states fell by over 0.1 eV. This record's values include no such further random structures.", "To scale any error here, 0.1 eV is 4.8% of this crystal's gap in HSE06. The tests and other runs of ours that the methods' notes cite mostly used earlier builds of the programs."], "on r²SCAN": ["Aligned by the mean electrostatic potential, HSE06's valence-band top lies 0.24 eV below r²SCAN's, and its conduction-band bottom 0.05 eV above r²SCAN's, whose gap is 1.81 eV with the supercell's settings. Unless it is said below, a deep level stays put while those edges move, so its depth changes by that edge's shift.", "With r²SCAN, VASP also relaxed the states that are stable or nearly so in a larger supercell, of 128 atoms whose images lie 16.1 Å apart, and corrected them likewise. That changed their energies by +0.56 eV at +1, +0.10 eV at 0, +0.11 eV at 0 with the hole trapped and −0.25 eV at −1. The results include those changes, while the structures are the first cell's. Any other charge takes the change of the nearest one that was repeated without a trapped carrier. Counting from the valence-band top, the first cell alone gave (+1/0) unsettled at 0.85 eV; (0/−1) at 1.24 eV. A still larger cell might move (0/−1) by up to as much again, either way.", "The level (+1/0) isn't settled, since if the localised hole comes out too deep, it comes out too near the valence band. The crossing (+1/−1) doesn't depend on that, and lies 0.64 eV above the valence-band top. At the level (0/−1) the hole is localised on and around one As (one with 3 Al and 1 Sr neighbours). Its energy is taken from the orbital that it empties, in the distorted cell with that orbital filled, since r²SCAN would spread it out, and moves with the valence-band top from r²SCAN to HSE06.", "At a charge of −1, it has 4 As at 2.79 to 2.85 Å, where Al had 4 As at 2.46 Å, and lies 0.4 Å off the site. At a charge of +1, it has 6 As at 2.89 to 3.46 Å and 4 Al at 3.51 Å, where Al had 4 As at 2.46 Å, and lies 1.1 Å off the site, and 2 As atoms have moved 0.8 to 0.9 Å away from the defect's site. At a charge of 0 the defect has the localised hole. 29% of its orbital is on one As, with 39% in all on two more As and 10% on one Sr, up to 5.3 Å away. The first As's 3 bonds to Al, of 2.38 Å, lengthen by between 0.02 and 0.06 Å, and its bond to Sr, of 2.79 Å, lengthens by 0.02 Å.", "The following capture's numbers are only for information, and aren't settled, since the carrier is loosely trapped, and in an earlier test in GaN such a one's emission came out 0.8 eV too low, or 23% of its gap. At a charge of 0 the defect can capture an electron from the conduction-band bottom, which frees 1.20 eV. The atoms then move, by 5.6 amu^½ Å in mass-weighted distance, and give 0.28 eV to phonons, so the emission peaks at 0.92 eV. That relaxation includes its change of −0.02 eV from the first supercell to the larger one in r²SCAN, since that cell changed the two charges' energies unequally. Of the first supercell's 0.30 eV, 0.04 eV is the correction for the cell's size, mostly for the ions' polarisation beyond it. The motion and its forces are only those within the cell. By the forces that set off that motion, the phonons' mean energy is 29 meV, and so the Huang–Rhys factor is 9.7. That makes the band 0.21 eV wide at half its height in the cold, and 0.30 eV at 300 K. The two states' parabolas cross 0.76 eV up, which is the classical barrier to capture without light. Any error in HSE06's gap passes into these energies.", "These numbers aren't settled, and are only for information. Counted from the valence-band top, the runs put the level (+1/0) at 0.39 eV.", "The supercell's shape and volume were held, and the strain around this Sr reaches its images, so the formation energies may be too high or too low.", "In GaN, two holes that spread as far over their neighbours as this one still came out about 0.2 eV too deep, or 6% of its gap, in the larger supercell. The charge 0 is stable by only 0.25 eV, which is within this method's error, so it may not be stable at all.", "The chemical potentials rest on energies at 0 K in r²SCAN, by our DFT code, of the elements, the host and any competing phases, each relaxed within its symmetry and searched for lower magnetic states in small cells. Those phases were picked from lists of known and predicted crystals by earlier calculations and learned potentials' estimates, so one may have been missed. Unmeasured cells that seem to be only the host with a little of the guest weren't counted."], "on HSE06": ["Our DFT code then relaxed the perfect cell and four of the defect's structures in HSE06, on the same lattice. The perfect cell's atoms hardly moved. The valence-band top is the perfect cell's highest level, moved by HSE06's step from its k-point to the true top, and the gap of 2.1 eV is HSE06's by our DFT code.", "At each structure's end our DFT code searched for a lower electronic state, with the net spin free. The atoms were held in that search, so it can miss a state that is lower only once they have moved. For the states that count it found none more than 0.03 eV lower.", "With r²SCAN, VASP also relaxed the states that are stable or nearly so in a larger supercell, of 128 atoms whose images lie 16.1 Å apart, and corrected them likewise. That changed their energies by +0.56 eV at +1, +0.11 eV at 0 and −0.25 eV at −1. HSE06 wasn't run in that cell, and its energies at those charges are given the same changes. A still larger cell might move a level by up to as much again, either way. Any other charge takes the change of the nearest one that was repeated without a trapped carrier. Where its own hole is spread and not trapped, that state takes the change of the one without it.", "As the Fermi level rises through the gap, the defect's charge goes from +1 to 0, then −1. (+1/0) lies 0.42 eV above the valence-band top and 1.67 eV below the conduction-band bottom. (0/−1) lies 0.80 eV above the valence-band top and 1.29 eV below the conduction-band bottom.", "Counting from the valence-band top, the study from r²SCAN's energies, in the same gap, has (+1/0) unsettled at 0.39 eV; (0/−1) at 0.89 eV. That study's energy at a charge of 0 isn't plain r²SCAN's, whose self-interaction tends to spread a carrier. The trapped hole's energy is taken from its orbital, as calculated in the same structure without that carrier.", "At a charge of −1, it has 4 As at 2.78 to 2.88 Å, where Al had 4 As at 2.46 Å, and lies 0.4 Å off the site. At a charge of 0, with one unpaired electron and 65% of the atoms' spin on three As, it has 4 As at 2.82 to 2.95 Å, where Al had 4 As at 2.46 Å, and lies 0.9 Å off the site, and 2 As atoms have moved 0.7 to 0.8 Å away from the defect's site. At a charge of +1, it has 6 As at 2.92 to 3.45 Å and 4 Al at 3.51 Å, where Al had 4 As at 2.46 Å, and lies 1.1 Å off the site, and 2 As atoms have moved 0.9 Å away from the defect's site.", "The defect's own relaxation in HSE06 gained 0.02 eV at +1, 0.01 eV at 0 and 0.01 eV at −1. With self-interaction taken out, the study in r²SCAN traps a hole 0.89 eV from the valence-band top, at a charge of 0. Methods can differ by half an eV or more on such a carrier, even on one structure.", "At a charge of 0 the defect can capture an electron from the conduction-band bottom, which frees 1.29 eV. The atoms then move, by 7.0 amu^½ Å in mass-weighted distance, and give 0.36 eV to phonons, so the emission peaks at 0.93 eV. Of that relaxation, 0.04 eV is the correction for the cell's size, mostly for the ions' polarisation beyond it. The motion and its forces are only those within the cell. By the forces that set off that motion, the phonons' mean energy is 28 meV. That makes the band 0.24 eV wide at half its height in the cold, and 0.34 eV at 300 K. The two states' parabolas cross 0.59 eV up, which is the classical barrier to capture without light. Any error in HSE06's gap passes into these energies. Stiff modes rule the phonons' mean energy, and far softer ones the atoms' motion, so that Huang–Rhys factor can't be trusted. This hybrid's light, as it's calculated here, wasn't checked against measurement."], "on DD-RSH-CAM": ["Our DFT code then relaxed the perfect cell and four of the defect's structures in DD-RSH-CAM, on the same lattice. The perfect cell's atoms hardly moved. The valence-band top is the perfect cell's highest level, moved by DD-RSH-CAM's step from its k-point to the true top, and the gap of 2.2 eV is DD-RSH-CAM's by our DFT code. DD-RSH-CAM's share of exact exchange falls from 100% at short range to 12% at long range, which is the inverse of the crystal's electronic permittivity, and is half way between at 0.4 Å.", "At each structure's end our DFT code searched for a lower electronic state, with the net spin free. The atoms were held in that search, so it can miss a state that is lower only once they have moved. For the states that count it found none more than 0.03 eV lower.", "With r²SCAN, VASP also relaxed the states that are stable or nearly so in a larger supercell, of 128 atoms whose images lie 16.1 Å apart, and corrected them likewise. That changed their energies by +0.56 eV at +1, +0.11 eV at 0 and −0.25 eV at −1. DD-RSH-CAM wasn't run in that cell, and its energies at those charges are given the same changes. A still larger cell might move a level by up to as much again, either way. Any other charge takes the change of the nearest one that was repeated without a trapped carrier. Where its own hole is spread and not trapped, that state takes the change of the one without it.", "As the Fermi level rises through the gap, the defect's charge goes from +1 to 0, then −1. (+1/0) lies 0.54 eV above the valence-band top and 1.70 eV below the conduction-band bottom. (0/−1) lies 0.94 eV above the valence-band top and 1.29 eV below the conduction-band bottom.", "Counting from the valence-band top, the study from r²SCAN's energies, in HSE06's gap of 2.1 eV, has (+1/0) unsettled at 0.39 eV; (0/−1) at 0.89 eV. That puts (0/−1) 1.20 eV below HSE06's conduction-band bottom. That study's energy at a charge of 0 isn't plain r²SCAN's, whose self-interaction tends to spread a carrier. The trapped hole's energy is taken from its orbital, as calculated in the same structure without that carrier.", "At a charge of −1, it has 4 As at 2.78 to 2.88 Å, where Al had 4 As at 2.46 Å, and lies 0.4 Å off the site. At a charge of 0, with one unpaired electron and 65% of the atoms' spin on three As, it has 4 As at 2.82 to 2.95 Å, where Al had 4 As at 2.46 Å, and lies 0.9 Å off the site, and 2 As atoms have moved 0.7 to 0.8 Å away from the defect's site. At a charge of +1, it has 6 As at 2.92 to 3.44 Å and 4 Al at 3.50 Å, where Al had 4 As at 2.46 Å, and lies 1.1 Å off the site, and 2 As atoms have moved 0.9 Å away from the defect's site.", "The defect's own relaxation in DD-RSH-CAM gained 0.02 eV at +1, 0.01 eV at 0 and 0.00 eV at −1. With self-interaction taken out, the study in r²SCAN traps a hole 0.89 eV from the valence-band top, at a charge of 0. Methods can differ by half an eV or more on such a carrier, even on one structure.", "At a charge of 0 the defect can capture an electron from the conduction-band bottom, which frees 1.29 eV. The atoms then move, by 7.1 amu^½ Å in mass-weighted distance, and give 0.34 eV to phonons, so the emission peaks at 0.95 eV. Of that relaxation, 0.04 eV is the correction for the cell's size, mostly for the ions' polarisation beyond it. The motion and its forces are only those within the cell. By the forces that set off that motion, the phonons' mean energy is 28 meV. That makes the band 0.23 eV wide at half its height in the cold, and 0.33 eV at 300 K. The two states' parabolas cross 0.66 eV up, which is the classical barrier to capture without light. Any error in DD-RSH-CAM's gap passes into these energies. Stiff modes rule the phonons' mean energy, and far softer ones the atoms' motion, so that Huang–Rhys factor can't be trusted. This hybrid's light, as it's calculated here, wasn't checked against measurement."]}, "run_times": ["HSE06 single point, with a search for lower states, in our DFT code, 2 runs (54 atoms): 58 to 133 s each on 8 vCPUs (AMD EPYC).", "HSE06 relaxation, with a search for lower states, in our DFT code, 5 runs (54 atoms): 56 to 913 s each on 8 vCPUs (AMD EPYC, Intel Xeon).", "HSE06 band edges of the host in our DFT code (2 atoms): 4 s on 16 vCPUs (AMD EPYC).", "DD-RSH-CAM single point, with a search for lower states, in our DFT code, 2 runs (54 atoms): 77 to 137 s each on 8 vCPUs (AMD EPYC).", "DD-RSH-CAM relaxation, with a search for lower states, in our DFT code, 5 runs (54 atoms): 70 to 618 s each on 8 vCPUs (AMD EPYC, Intel Xeon).", "DD-RSH-CAM band edges of the host in our DFT code (2 atoms): 8 s on 16 vCPUs (AMD EPYC).", "HSE06 single point of a reference in our DFT code, 2 runs (1 atoms): 11 to 14 s each on 8 vCPUs (AMD EPYC, Intel Xeon).", "r²SCAN single point, with a search for lower states, in our DFT code, 4 runs (54 atoms): 31 to 92 s each on 8 vCPUs (AMD EPYC, Intel Xeon).", "r²SCAN single point of a reference in our DFT code, 2 runs (1 atoms): 2 s each on 8 vCPUs (AMD EPYC)."]}